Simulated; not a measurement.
{"formula": "Ba4TiSb4", "space_group": "P4_2/nmc", "property": "point defect", "of": {"defect": "Ti vacancy"}, "method": {"name": "HSE06 supercell at one k-point, with the atoms held where r²SCAN+rVV10 left them after a search in PBEsol, and corrected for its size", "program": "VASP 6.6.1, with our DFT code for the band gap and the permittivities, and pydefect 0.10.1 for the correction"}, "notes": ["Charges from +2 to −4 were calculated, in a supercell of 54 atoms whose images lie 10.0 Å apart. There, at one mean-value k-point, away from Γ, VASP relaxed 43 defect structures with PBEsol, and then, with r²SCAN+rVV10, the best at each charge that the defect held. A relaxation stops, often at its first step in the second functional, once it is predicted to gain under 4 meV more in the first or 8 meV in the second, and that gain is counted. One that runs out of steps may have up to 50 meV left. The size correction (after Kumagai and Oba) uses a static permittivity of 16.5 to 17.0 by axis.", "The remaining notes are on the crystal's structure and ground state.", "Without spin–orbit coupling, a narrow gap in r²SCAN+rVV10 of a compound of Sb, Te, Hg or Tl can be too wide as well as too narrow.", "With spin–orbit coupling a gap in r²SCAN+rVV10 is usually too narrow, so it needn't be nearer the real one than the gap without."], "caution": "Some of these results are doubtful; see the notes after them.", "values": {"host_band_gap_eV": 1.09, "stable_charges": [2, 0, -2, -4], "transition_levels": [{"charges": "+2/0", "above_valence_band_eV": 0.32, "below_conduction_band_eV": 0.76}, {"charges": "0/-2", "above_valence_band_eV": 0.77, "below_conduction_band_eV": 0.32}, {"charges": "-2/-4", "above_valence_band_eV": 0.92, "below_conduction_band_eV": 0.17}]}, "structure": {"origin_choice": 2, "cell": {"a": 9.975, "c": 7.267}, "sites": [["Ba", "8g", 0.25, 0.0228, 0.5653], ["Ti", "2a", 0.75, 0.25, 0.75], ["Sb", "8g", 0.25, 0.5249, 0.0484]], "relaxed_in": "r²SCAN+rVV10", "starting_structure": "a calculated one from the Alexandria database"}, "ground_state": {"method": "r²SCAN+rVV10", "program": "our DFT code", "energy_above_hull_meV_per_atom": 17, "magnetic_order": "none"}, "notes_on_the_results": {"notes": ["VASP then ran HSE06 on eight of the defect's structures and on the perfect cell, with the atoms held. Those are the states that were stable in r²SCAN or might become so, and the hybrid hasn't tested any other charge. The valence-band top is the perfect cell's highest level, moved by r²SCAN's step from its k-point to the true top, and the gap of 1.1 eV is HSE06's by our DFT code. These values leave out spin–orbit coupling, which narrows the ground state's gap by 0.15 eV.", "As the Fermi level rises through the gap, the defect's charge goes from +2 to 0, then −2, then −4. (+2/0) lies 0.32 eV above the valence-band top and 0.76 eV below the conduction-band bottom. It takes more than one electron at once (negative U), and there the charge +1 lies 0.19 eV higher. (0/−2) lies 0.77 eV above the valence-band top and 0.32 eV below the conduction-band bottom. It takes more than one electron at once (negative U), and there the charge −1 lies 0.18 eV higher. (−2/−4) lies 0.92 eV above the valence-band top and 0.17 eV below the conduction-band bottom. It takes more than one electron at once (negative U), and there the charge −3 lies 0.18 eV higher.", "Counting from the valence-band top, the study from r²SCAN+rVV10's energies, in the same gap, has (+2/0) at 0.21 eV; (0/−2) at 0.66 eV; (−2/−4) at 0.86 eV.", "At a charge of −4, its 4 nearest Sb (at first 2.68 Å away) move about 0.3 Å outwards. At a charge of −2, its 4 nearest Sb (at first 2.68 Å away) move by up to 0.5 Å outwards and 0.4 Å inwards, and two Sb have formed a bond of 2.99 Å. At a charge of 0, one Sb atom nearby moves 1.4 Å towards the site, and then has 2 Sb at 2.91 Å and 1 Ba at 3.38 Å. At a charge of +2, one Sb atom nearby moves 2.4 Å, into the empty site, and then has 3 Sb at 2.82 to 2.90 Å.", "At a charge of −2 or above, the vacancy's holes can bond the anions around it in many ways. So further starting structures brought those anions together, or moved one towards the empty site. The most promising new structures, if any, were also relaxed in r²SCAN+rVV10, and count where it finds them clearly lower. A still lower one isn't ruled out. That near the conduction-band bottom, and at so high a charge, (−2/−4) may not lie in the gap at all, given the error of the correction for the cell's size.", "At a charge of +2 it has in effect become Sb on Ti's site beside a vacancy of Sb. No barrier to that change was calculated, so a plain vacancy may persist, with other levels. Only the nearest neighbours are listed, so longer bonds may be left out.", "The remaining notes are on the crystal's structure and ground state.", "Another structure of this formula, one built by analogy with a form of Ba₄TiAs₄, in space group P-43n, lies 17 meV per atom below the crystal."], "on_the_method": {"known_error": "This sort of defect wasn't checked systematically, but donors' levels deeper than 0.1 eV were 0.3 eV from measured ones on average, and anion vacancies' 0.5 eV."}}, "run_times": {"this_property": ["Our DFT code, r²SCAN single point, 2 runs (18 atoms): 16 s (16 k-points) and 27 s (54 k-points) on 4 vCPUs (AMD EPYC).", "Our DFT code, r²SCAN single point with band energies, 3 runs (18 atoms, 54 k-points): from 12 s (bands at 9 k-points) to 19 s (bands at 38 k-points) on 16 vCPUs (AMD EPYC), summing to 43 s.", "Our DFT code, HSE06 single point with band energies (18 atoms, 36 k-points, bands at 5 k-points): 5.9 min on 32 vCPUs (Intel Xeon).", "Our DFT code, r²SCAN single point with band energies (18 atoms, 36 k-points, bands at 4 k-points): 32 s on 4 vCPUs (Intel Xeon).", "Our DFT code, r²SCAN DFPT Γ-point phonons, permittivity and Born charges with their ground state (18 atoms, 54 k-points, further k-points of its own for the field's response): 1.8 min on 16 vCPUs (AMD EPYC).", "pydefect, finite-size charge corrections, 51 runs: 2 to 4 s each on 4 vCPUs, summing to 1.9 min.", "Its runs, timed or not, include those on the perfect crystal, and the semilocal search for the defect's structures."]}}